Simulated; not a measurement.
{"material": "amorphous Sc₂Si₂O₇ on GaN", "family": "amorphous insulators on GaN and silicon carbide", "design": {"channel": "GaN", "host": "Si", "guest": "Sc", "share": 0.5, "nitrogen": 0}, "what": "one periodic stack of amorphous Sc₂Si₂O₇ and GaN(0001), with two interfaces", "formula": "Ga120Sc22H18N120O86Si22", "method": "Quenched from the melt with the learned potential PET-MAD, and partly relaxed in r²SCAN with the channel's inner planes held. The barriers use this stack's line-up, HSE06 edges for the channel, and dielectric-dependent PBE0 edges for the vibrating glass. The channel is two mirrored halves, whose backs are capped with hydrogen and face each other across a gap.", "check_against_measurements": {"summary": "Barriers for holes were compared with 18 photoemission values from three groups, mostly of simple oxides on GaN. A change of insulator within one group's values was 0.63 eV off, against 1.03 eV for predicting no change, but among the metal oxides alone it was hardly better than predicting no change. Barriers for electrons failed the same check (1.6 eV off, no better than no change), and oxynitrides, the interface's own dipole and the other properties are unchecked.", "properties": {"barrier for holes": {"bar": "missed, with an error in a change of 0.63 eV, where 0.5 was allowed and predicting no change gives 1.03", "least_change_taken_as_resolved": "0.65 eV"}}, "failed": {"barrier for electrons": "an error in a change of 1.63 eV, against a bar of 0.50 and 1.60 for predicting no change"}}, "known_limit": "Against 12 measured cases on GaN and SiC, ten of this method's conduction edges were within about 0.8 eV, as often high as low. MgO's was about 3 eV too low, and that of an oxide of Al and Ti 1.5 eV too high. So a change in the barrier for electrons between insulators was no better than predicting none.", "caveats": ["By our own rule, a cell is partly crystallised if its cations' strongest Bragg peak is over half a perfect crystal's. Glassy ones have 0.15 to 0.4 of it, and some lie between.", "The hybrid's gaps of these glasses can miss those of real films by about 2 eV either way. Silica's is 9.9 eV against a measured 8.9 (Afanas'ev and Stesmans, 2000), and MgO's barriers on GaN are 2.3 eV for holes and 0.1 for electrons, against a measured 1.2 and 2.8 (Supardan and colleagues, 2019)."], "against_photoemission": "This very pair wasn't compared. In the check's SiO₂ on GaN, the barrier for holes is within 0.1 eV of the median of 2 series of measurements (whose values span 1.2 eV). This design may miss by another amount.", "quench_ps": 14.1, "partly_crystallised": false, "strongest_bragg_peak_of_the_cations": 0.202, "barriers_ev": {"electrons": 3.091, "holes": 1.213}, "r2scan_gap_at_one_k_point_ev": 2.274, "largest_force_left_ev_angstrom": 0.047, "structure_from_learned_potential": {"lattice_angstrom": [[9.567, 5.524, 0.0], [-9.567, 5.524, 0.0], [0.0, 0.0, 47.535]], "sites_fractional": [["Ga", 0.0004, 0.5082, 0.5882], ["Ga", 0.1682, 0.8397, 0.5917], ["Ga", 0.9951, 0.0027, 0.5926], ["Ga", 0.1606, 0.333, 0.5877], ["Ga", 0.325, 0.6672, 0.5887], ["Ga", 0.3333, 0.1754, 0.5924], ["Ga", 0.4924, 0.5029, 0.5856], ["Ga", 0.6564, 0.8349, 0.5923], ["Ga", 0.5017, 0.006, 0.5895], ["Ga", 0.6596, 0.3353, 0.5867], ["Ga", 0.8221, 0.6613, 0.5926], ["Ga", 0.8279, 0.1795, 0.5922], ["N", 0.1647, 0.6753, 0.5759], ["N", 0.3343, 0.0078, 0.5777], ["N", 0.1615, 0.1653, 0.577], ["N", 0.3233, 0.5014, 0.5743], ["N", 0.4931, 0.8326, 0.5766], ["N", 0.4926, 0.3361, 0.5751], ["N", 0.6645, 0.6735, 0.5772], ["N", 0.8269, 0.0059, 0.5803], ["N", 0.6663, 0.1722, 0.5753], ["N", 0.8304, 0.5042, 0.5762], ["N", 0.993, 0.8325, 0.5798], ["N", 0.9957, 0.3371, 0.5762], ["Ga", 0.1668, 0.6683, 0.5352], ["Ga", 0.3336, 0.0013, 0.5363], ["Ga", 0.1665, 0.1659, 0.5359], ["Ga", 0.3315, 0.5002, 0.5342], ["Ga", 0.4995, 0.833, 0.5357], ["Ga", 0.498, 0.3323, 0.5347], ["Ga", 0.6679, 0.6687, 0.5358], ["Ga", 0.8326, 0.0011, 0.5371], ["Ga", 0.6674, 0.167, 0.535], ["Ga", 0.8331, 0.5013, 0.5353], ["Ga", 0.9989, 0.8329, 0.5371], ["Ga", 0.9989, 0.3333, 0.5353], ["N", 0.0, 0.5, 0.5222], ["N", 0.1667, 0.8333, 0.5222], ["N", 0.0, 0.0, 0.5222], ["N", 0.1667, 0.3333, 0.5222], ["N", 0.3333, 0.6667, 0.5222], ["N", 0.3333, 0.1667, 0.5222], ["N", 0.5, 0.5, 0.5222], ["N", 0.6667, 0.8333, 0.5222], ["N", 0.5, 0.0, 0.5222], ["N", 0.6667, 0.3333, 0.5222], ["N", 0.8333, 0.6667, 0.5222], ["N", 0.8333, 0.1667, 0.5222], ["Ga", 0.0, 0.5, 0.481], ["Ga", 0.1667, 0.8333, 0.481], ["Ga", 0.0, 0.0, 0.481], ["Ga", 0.1667, 0.3333, 0.481], ["Ga", 0.3333, 0.6667, 0.481], ["Ga", 0.3333, 0.1667, 0.481], ["Ga", 0.5, 0.5, 0.481], ["Ga", 0.6667, 0.8333, 0.481], ["Ga", 0.5, 0.0, 0.481], ["Ga", 0.6667, 0.3333, 0.481], ["Ga", 0.8333, 0.6667, 0.481], ["Ga", 0.8333, 0.1667, 0.481], ["N", 0.1667, 0.6667, 0.4675], ["N", 0.3333, 1.0, 0.4675], ["N", 0.1667, 0.1667, 0.4675], ["N", 0.3333, 0.5, 0.4675], ["N", 0.5, 0.8333, 0.4675], ["N", 0.5, 0.3333, 0.4675], ["N", 0.6667, 0.6667, 0.4675], ["N", 0.8333, 1.0, 0.4675], ["N", 0.6667, 0.1667, 0.4675], ["N", 0.8333, 0.5, 0.4675], ["N", 0.0, 0.8333, 0.4675], ["N", 1.0, 0.3333, 0.4675], ["Ga", 0.1667, 0.6667, 0.4263], ["Ga", 0.3333, 1.0, 0.4263], ["Ga", 0.1667, 0.1667, 0.4263], ["Ga", 0.3333, 0.5, 0.4263], ["Ga", 0.5, 0.8333, 0.4263], ["Ga", 0.5, 0.3333, 0.4263], ["Ga", 0.6667, 0.6667, 0.4263], ["Ga", 0.8333, 1.0, 0.4263], ["Ga", 0.6667, 0.1667, 0.4263], ["Ga", 0.8333, 0.5, 0.4263], ["Ga", 0.0, 0.8333, 0.4263], ["Ga", 1.0, 0.3333, 0.4263], ["N", 0.0, 0.5, 0.4129], ["N", 0.1667, 0.8333, 0.4129], ["N", 0.0, 0.0, 0.4129], ["N", 0.1667, 0.3333, 0.4129], ["N", 0.3333, 0.6667, 0.4129], ["N", 0.3333, 0.1667, 0.4129], ["N", 0.5, 0.5, 0.4129], ["N", 0.6667, 0.8333, 0.4129], ["N", 0.5, 0.0, 0.4129], ["N", 0.6667, 0.3333, 0.4129], ["N", 0.8333, 0.6667, 0.4129], ["N", 0.8333, 0.1667, 0.4129], ["Ga", 0.0, 0.5, 0.3717], ["Ga", 0.1667, 0.8333, 0.3717], ["Ga", 0.0, 0.0, 0.3717], ["Ga", 0.1667, 0.3333, 0.3717], ["Ga", 0.3333, 0.6667, 0.3717], ["Ga", 0.3333, 0.1667, 0.3717], ["Ga", 0.5, 0.5, 0.3717], ["Ga", 0.6667, 0.8333, 0.3717], ["Ga", 0.5, 0.0, 0.3717], ["Ga", 0.6667, 0.3333, 0.3717], ["Ga", 0.8333, 0.6667, 0.3717], ["Ga", 0.8333, 0.1667, 0.3717], ["N", 0.1667, 0.6667, 0.3582], ["N", 0.3333, 1.0, 0.3582], ["N", 0.1667, 0.1667, 0.3582], ["N", 0.3333, 0.5, 0.3582], ["N", 0.5, 0.8333, 0.3582], ["N", 0.5, 0.3333, 0.3582], ["N", 0.6667, 0.6667, 0.3582], ["N", 0.8333, 1.0, 0.3582], ["N", 0.6667, 0.1667, 0.3582], ["N", 0.8333, 0.5, 0.3582], ["N", 0.0, 0.8333, 0.3582], ["N", 1.0, 0.3333, 0.3582], ["H", 0.3333, 1.0, 0.3368], ["H", 0.1667, 0.1667, 0.3368], ["H", 0.3333, 0.5, 0.3368], ["H", 0.5, 0.8333, 0.3368], ["H", 0.6667, 0.6667, 0.3368], ["H", 0.6667, 0.1667, 0.3368], ["H", 0.8333, 0.5, 0.3368], ["H", 0.0, 0.8333, 0.3368], ["H", 1.0, 0.3333, 0.3368], ["Ga", 0.0048, 0.4956, 0.9981], ["Ga", 0.1648, 0.8241, 0.0018], ["Ga", 0.9957, 0.9855, 0.9967], ["Ga", 0.1738, 0.3343, 0.9981], ["Ga", 0.3351, 0.6686, 0.9977], ["Ga", 0.3332, 0.1628, 0.0063], ["Ga", 0.5031, 0.5018, 0.9998], ["Ga", 0.6672, 0.8287, 0.0016], ["Ga", 0.5057, 0.9967, 0.9987], ["Ga", 0.6718, 0.3338, 0.9986], ["Ga", 0.8329, 0.6617, 0.0048], ["Ga", 0.8392, 0.1665, 0.0002], ["N", 0.1683, 0.6607, 0.014], ["N", 0.3348, 0.9954, 0.0123], ["N", 0.1626, 0.1585, 0.0116], ["N", 0.3381, 0.5023, 0.0124], ["N", 0.4996, 0.8313, 0.0142], ["N", 0.5017, 0.3309, 0.0129], ["N", 0.6668, 0.6607, 0.0156], ["N", 0.8381, 0.9975, 0.0126], ["N", 0.669, 0.1676, 0.0128], ["N", 0.8377, 0.4948, 0.0135], ["N", 0.0008, 0.8298, 0.0149], ["N", 0.0075, 0.3324, 0.0135], ["Ga", 0.1669, 0.6645, 0.0545], ["Ga", 0.3341, 0.9978, 0.055], ["Ga", 0.1637, 0.1656, 0.0543], ["Ga", 0.3339, 0.5012, 0.0538], ["Ga", 0.4991, 0.8324, 0.0545], ["Ga", 0.5023, 0.335, 0.055], ["Ga", 0.666, 0.6661, 0.0557], ["Ga", 0.8343, 0.9998, 0.054], ["Ga", 0.6671, 0.1669, 0.0541], ["Ga", 0.8347, 0.4983, 0.0547], ["Ga", 0.0004, 0.8341, 0.0554], ["Ga", 0.0012, 0.3339, 0.0542], ["N", 0.0, 0.5, 0.0681], ["N", 0.1667, 0.8333, 0.0681], ["N", 0.0, 0.0, 0.0681], ["N", 0.1667, 0.3333, 0.0681], ["N", 0.3333, 0.6667, 0.0681], ["N", 0.3333, 0.1667, 0.0681], ["N", 0.5, 0.5, 0.0681], ["N", 0.6667, 0.8333, 0.0681], ["N", 0.5, 0.0, 0.0681], ["N", 0.6667, 0.3333, 0.0681], ["N", 0.8333, 0.6667, 0.0681], ["N", 0.8333, 0.1667, 0.0681], ["Ga", 0.0, 0.5, 0.1093], ["Ga", 0.1667, 0.8333, 0.1093], ["Ga", 0.0, 0.0, 0.1093], ["Ga", 0.1667, 0.3333, 0.1093], ["Ga", 0.3333, 0.6667, 0.1093], ["Ga", 0.3333, 0.1667, 0.1093], ["Ga", 0.5, 0.5, 0.1093], ["Ga", 0.6667, 0.8333, 0.1093], ["Ga", 0.5, 0.0, 0.1093], ["Ga", 0.6667, 0.3333, 0.1093], ["Ga", 0.8333, 0.6667, 0.1093], ["Ga", 0.8333, 0.1667, 0.1093], ["N", 0.1667, 0.6667, 0.1227], ["N", 0.3333, 1.0, 0.1227], ["N", 0.1667, 0.1667, 0.1227], ["N", 0.3333, 0.5, 0.1227], ["N", 0.5, 0.8333, 0.1227], ["N", 0.5, 0.3333, 0.1227], ["N", 0.6667, 0.6667, 0.1227], ["N", 0.8333, 1.0, 0.1227], ["N", 0.6667, 0.1667, 0.1227], ["N", 0.8333, 0.5, 0.1227], ["N", 0.0, 0.8333, 0.1227], ["N", 1.0, 0.3333, 0.1227], ["Ga", 0.1667, 0.6667, 0.1639], ["Ga", 0.3333, 1.0, 0.1639], ["Ga", 0.1667, 0.1667, 0.1639], ["Ga", 0.3333, 0.5, 0.1639], ["Ga", 0.5, 0.8333, 0.1639], ["Ga", 0.5, 0.3333, 0.1639], ["Ga", 0.6667, 0.6667, 0.1639], ["Ga", 0.8333, 1.0, 0.1639], ["Ga", 0.6667, 0.1667, 0.1639], ["Ga", 0.8333, 0.5, 0.1639], ["Ga", 0.0, 0.8333, 0.1639], ["Ga", 1.0, 0.3333, 0.1639], ["N", 0.0, 0.5, 0.1774], ["N", 0.1667, 0.8333, 0.1774], ["N", 0.0, 0.0, 0.1774], ["N", 0.1667, 0.3333, 0.1774], ["N", 0.3333, 0.6667, 0.1774], ["N", 0.3333, 0.1667, 0.1774], ["N", 0.5, 0.5, 0.1774], ["N", 0.6667, 0.8333, 0.1774], ["N", 0.5, 0.0, 0.1774], ["N", 0.6667, 0.3333, 0.1774], ["N", 0.8333, 0.6667, 0.1774], ["N", 0.8333, 0.1667, 0.1774], ["Ga", 0.0, 0.5, 0.2185], ["Ga", 0.1667, 0.8333, 0.2185], ["Ga", 0.0, 0.0, 0.2185], ["Ga", 0.1667, 0.3333, 0.2185], ["Ga", 0.3333, 0.6667, 0.2185], ["Ga", 0.3333, 0.1667, 0.2185], ["Ga", 0.5, 0.5, 0.2185], ["Ga", 0.6667, 0.8333, 0.2185], ["Ga", 0.5, 0.0, 0.2185], ["Ga", 0.6667, 0.3333, 0.2185], ["Ga", 0.8333, 0.6667, 0.2185], ["Ga", 0.8333, 0.1667, 0.2185], ["N", 0.1667, 0.6667, 0.232], ["N", 0.3333, 1.0, 0.232], ["N", 0.1667, 0.1667, 0.232], ["N", 0.3333, 0.5, 0.232], ["N", 0.5, 0.8333, 0.232], ["N", 0.5, 0.3333, 0.232], ["N", 0.6667, 0.6667, 0.232], ["N", 0.8333, 1.0, 0.232], ["N", 0.6667, 0.1667, 0.232], ["N", 0.8333, 0.5, 0.232], ["N", 0.0, 0.8333, 0.232], ["N", 1.0, 0.3333, 0.232], ["H", 0.3333, 1.0, 0.2535], ["H", 0.1667, 0.1667, 0.2535], ["H", 0.3333, 0.5, 0.2535], ["H", 0.5, 0.8333, 0.2535], ["H", 0.6667, 0.6667, 0.2535], ["H", 0.6667, 0.1667, 0.2535], ["H", 0.8333, 0.5, 0.2535], ["H", 0.0, 0.8333, 0.2535], ["H", 1.0, 0.3333, 0.2535], ["O", 0.1705, 0.3504, 0.6276], ["O", 0.7796, 0.58, 0.7787], ["O", 0.1904, 0.6382, 0.7013], ["O", 0.2044, 0.3428, 0.9605], ["Sc", 0.5313, 0.8183, 0.9411], ["O", 0.9286, 0.15, 0.6955], ["O", 0.8562, 0.242, 0.9073], ["O", 0.3234, 0.2931, 0.7717], ["O", 0.7473, 0.734, 0.7443], ["O", 0.3565, 0.3259, 0.8972], ["O", 0.6452, 0.787, 0.9653], ["Si", 0.3241, 0.2334, 0.8038], ["Si", 0.6303, 0.6471, 0.8964], ["O", 0.8126, 0.8661, 0.8371], ["Sc", 0.2462, 0.7494, 0.7394], ["O", 0.3608, 0.1208, 0.682], ["Sc", 0.6868, 0.1408, 0.9369], ["Si", 0.7606, 0.0675, 0.7015], ["O", 0.5721, 0.6617, 0.7861], ["Sc", 0.1506, 0.6338, 0.9341], ["O", 0.66, 0.7232, 0.6908], ["Sc", 0.5908, 0.6314, 0.6564], ["O", 0.4006, 0.8771, 0.8232], ["O", 0.4719, 0.3164, 0.8209], ["Sc", 0.189, 0.1298, 0.8969], ["O", 0.815, 0.4295, 0.6634], ["O", 0.566, 0.1387, 0.9028], ["O", 0.6854, 0.1395, 0.7168], ["O", 0.1902, 0.4887, 0.9177], ["O", 0.1267, 0.6301, 0.7723], ["O", 0.588, 0.1265, 0.7816], ["O", 0.0062, 0.9976, 0.8755], ["O", 0.008, 0.0221, 0.6317], ["O", 0.7724, 0.0586, 0.8625], ["O", 0.8243, 0.6485, 0.9642], ["O", 0.1664, 0.4386, 0.7996], ["O", 0.1251, 0.8519, 0.6821], ["Sc", 0.3412, 0.451, 0.9271], ["Si", 0.4087, 0.0439, 0.8896], ["O", 0.1181, 0.7786, 0.9646], ["O", 0.0429, 0.5524, 0.8835], ["Si", 0.0687, 0.5094, 0.7965], ["O", 0.6884, 0.9711, 0.807], ["O", 0.5613, 0.4732, 0.7479], ["Sc", 0.5154, 0.3595, 0.8628], ["O", 0.2992, 0.0786, 0.7999], ["O", 0.5571, 0.812, 0.8493], ["O", 0.1962, 0.8595, 0.6301], ["O", 0.3225, 0.1842, 0.6308], ["Si", 0.4084, 0.8107, 0.8532], ["Si", 0.6772, 0.5117, 0.9495], ["O", 0.5279, 0.9962, 0.9609], ["O", 0.6862, 0.9757, 0.9205], ["O", 0.1253, 0.3878, 0.7227], ["O", 0.9872, 0.922, 0.9592], ["Si", 0.6615, 0.6118, 0.7675], ["Si", 0.4229, 0.3282, 0.7444], ["Sc", 0.5122, 0.7992, 0.7937], ["Sc", 0.8639, 0.0504, 0.8996], ["Sc", 0.7772, 0.2022, 0.8011], ["Sc", 0.1796, 0.0151, 0.6516], ["Si", 0.06, 0.8659, 0.712], ["O", 0.0329, 0.408, 0.6726], ["O", 0.0558, 0.7609, 0.7357], ["O", 0.3285, 0.691, 0.959], ["Sc", 0.9989, 0.1747, 0.6539], ["O", 0.9883, 0.7131, 0.9203], ["O", 0.7713, 0.8022, 0.8912], ["O", 0.0105, 0.5322, 0.6265], ["Sc", 0.7292, 0.2267, 0.8739], ["O", 0.7561, 0.6066, 0.6309], ["O", 0.5076, 0.6507, 0.9141], ["O", 0.9479, 0.2002, 0.8139], ["O", 0.5769, 0.0227, 0.6243], ["O", 0.6358, 0.3255, 0.6242], ["Sc", 0.537, 0.0437, 0.7452], ["Sc", 0.8798, 0.5816, 0.8864], ["Sc", 0.123, 0.216, 0.7148], ["O", 0.9101, 0.4062, 0.785], ["O", 0.4112, 0.1281, 0.8612], ["Si", 0.7007, 0.4503, 0.6461], ["O", 0.7079, 0.013, 0.6693], ["Si", 0.0644, 0.4722, 0.706], ["O", 0.0543, 0.1661, 0.9177], ["O", 0.2912, 0.6496, 0.8578], ["O", 0.8794, 0.2514, 0.6313], ["O", 0.2072, 0.2444, 0.8229], ["Si", 0.9836, 0.7789, 0.9501], ["O", 0.9272, 0.7279, 0.8595], ["O", 0.5867, 0.4468, 0.668], ["O", 0.8541, 0.1918, 0.9625], ["O", 0.7336, 0.9408, 0.7229], ["O", 0.4307, 0.8459, 0.6654], ["O", 0.399, 0.894, 0.8807], ["Si", 0.104, 0.3079, 0.8226], ["O", 0.6818, 0.3711, 0.9589], ["Si", 0.7152, 0.9363, 0.8389], ["O", 0.0204, 0.4876, 0.9593], ["Si", 0.8889, 0.8457, 0.8642], ["O", 0.7144, 0.3992, 0.8739], ["Sc", 0.4666, 0.0957, 0.8185], ["O", 0.3647, 0.4993, 0.6689], ["O", 0.348, 0.9449, 0.7225], ["Si", 0.7598, 0.8121, 0.7159], ["Si", 0.1254, 0.536, 0.857], ["O", 0.4386, 0.8326, 0.7585], ["O", 0.6934, 0.5605, 0.9168], ["O", 0.16, 0.1871, 0.6745], ["O", 0.6721, 0.2019, 0.8336], ["Sc", 0.0258, 0.3152, 0.9366], ["Sc", 0.3781, 0.3084, 0.6704], ["O", 0.9358, 0.4712, 0.7215], ["Si", 0.3327, 0.0787, 0.7146], ["O", 0.2806, 0.0214, 0.909], ["Sc", 0.9179, 0.5598, 0.7563], ["O", 0.4515, 0.5079, 0.6228], ["O", 0.9219, 0.8753, 0.7054], ["O", 0.0621, 0.5646, 0.828], ["O", 0.1077, 0.38, 0.8534], ["O", 0.584, 0.5607, 0.8681], ["O", 0.4482, 0.1926, 0.7371], ["O", 0.2943, 0.63, 0.6282], ["O", 0.1687, 0.0334, 0.7228], ["O", 0.5287, 0.4915, 0.9609], ["Sc", 0.2309, 0.7481, 0.6614], ["O", 0.6174, 0.8104, 0.6322], ["Si", 0.9285, 0.4024, 0.6476], ["Si", 0.5759, 0.9216, 0.6485], ["Si", 0.3094, 0.4958, 0.6375], ["O", 0.3393, 0.3186, 0.7155]]}, "structure_after_r2scan": {"lattice_angstrom": [[9.567, 5.524, 0.0], [-9.567, 5.524, 0.0], [0.0, 0.0, 47.535]], "sites_fractional": [["Ga", 0.0004, 0.5074, 0.5885], ["Ga", 0.1689, 0.8393, 0.592], ["Ga", 0.9959, 0.0026, 0.5929], ["Ga", 0.1609, 0.3326, 0.588], ["Ga", 0.3252, 0.6663, 0.5891], ["Ga", 0.3334, 0.1746, 0.5928], ["Ga", 0.4927, 0.5027, 0.5859], ["Ga", 0.6569, 0.8343, 0.5924], ["Ga", 0.5027, 0.0056, 0.5899], ["Ga", 0.6601, 0.3349, 0.587], ["Ga", 0.8226, 0.6607, 0.5927], ["Ga", 0.8281, 0.1787, 0.5926], ["N", 0.165, 0.6744, 0.5761], ["N", 0.3353, 0.0076, 0.578], ["N", 0.1622, 0.1655, 0.5771], ["N", 0.3237, 0.5011, 0.5744], ["N", 0.4933, 0.832, 0.5768], ["N", 0.4932, 0.336, 0.5753], ["N", 0.6649, 0.673, 0.5773], ["N", 0.8273, 0.0055, 0.5804], ["N", 0.6666, 0.1718, 0.5754], ["N", 0.8308, 0.5038, 0.5763], ["N", 0.9937, 0.8322, 0.5799], ["N", 0.996, 0.3367, 0.5764], ["Ga", 0.167, 0.6684, 0.5354], ["Ga", 0.3338, 0.0014, 0.5366], ["Ga", 0.1666, 0.166, 0.5361], ["Ga", 0.3314, 0.5002, 0.5344], ["Ga", 0.4993, 0.833, 0.5358], ["Ga", 0.498, 0.3323, 0.5349], ["Ga", 0.6679, 0.6688, 0.5359], ["Ga", 0.8326, 0.0012, 0.5373], ["Ga", 0.6674, 0.1669, 0.5352], ["Ga", 0.8333, 0.5013, 0.5355], ["Ga", 0.999, 0.8329, 0.5372], ["Ga", 0.999, 0.3333, 0.5355], ["N", 0.0, 0.5, 0.5222], ["N", 0.1667, 0.8333, 0.5222], ["N", 0.0, 0.0, 0.5222], ["N", 0.1667, 0.3333, 0.5222], ["N", 0.3333, 0.6667, 0.5222], ["N", 0.3333, 0.1667, 0.5222], ["N", 0.5, 0.5, 0.5222], ["N", 0.6667, 0.8333, 0.5222], ["N", 0.5, 0.0, 0.5222], ["N", 0.6667, 0.3333, 0.5222], ["N", 0.8333, 0.6667, 0.5222], ["N", 0.8333, 0.1667, 0.5222], ["Ga", 0.0, 0.5, 0.481], ["Ga", 0.1667, 0.8333, 0.481], ["Ga", 0.0, 0.0, 0.481], ["Ga", 0.1667, 0.3333, 0.481], ["Ga", 0.3333, 0.6667, 0.481], ["Ga", 0.3333, 0.1667, 0.481], ["Ga", 0.5, 0.5, 0.481], ["Ga", 0.6667, 0.8333, 0.481], ["Ga", 0.5, 0.0, 0.481], ["Ga", 0.6667, 0.3333, 0.481], ["Ga", 0.8333, 0.6667, 0.481], ["Ga", 0.8333, 0.1667, 0.481], ["N", 0.1667, 0.6667, 0.4675], ["N", 0.3333, 1.0, 0.4675], ["N", 0.1667, 0.1667, 0.4675], ["N", 0.3333, 0.5, 0.4675], ["N", 0.5, 0.8333, 0.4675], ["N", 0.5, 0.3333, 0.4675], ["N", 0.6667, 0.6667, 0.4675], ["N", 0.8333, 1.0, 0.4675], ["N", 0.6667, 0.1667, 0.4675], ["N", 0.8333, 0.5, 0.4675], ["N", 0.0, 0.8333, 0.4675], ["N", 1.0, 0.3333, 0.4675], ["Ga", 0.1667, 0.6667, 0.4263], ["Ga", 0.3333, 1.0, 0.4263], ["Ga", 0.1667, 0.1667, 0.4263], ["Ga", 0.3333, 0.5, 0.4263], ["Ga", 0.5, 0.8333, 0.4263], ["Ga", 0.5, 0.3333, 0.4263], ["Ga", 0.6667, 0.6667, 0.4263], ["Ga", 0.8333, 1.0, 0.4263], ["Ga", 0.6667, 0.1667, 0.4263], ["Ga", 0.8333, 0.5, 0.4263], ["Ga", 0.0, 0.8333, 0.4263], ["Ga", 1.0, 0.3333, 0.4263], ["N", 0.0, 0.5, 0.4129], ["N", 0.1667, 0.8333, 0.4129], ["N", 0.0, 0.0, 0.4129], ["N", 0.1667, 0.3333, 0.4129], ["N", 0.3333, 0.6667, 0.4129], ["N", 0.3333, 0.1667, 0.4129], ["N", 0.5, 0.5, 0.4129], ["N", 0.6667, 0.8333, 0.4129], ["N", 0.5, 0.0, 0.4129], ["N", 0.6667, 0.3333, 0.4129], ["N", 0.8333, 0.6667, 0.4129], ["N", 0.8333, 0.1667, 0.4129], ["Ga", 0.0, 0.5, 0.3717], ["Ga", 0.1667, 0.8333, 0.3717], ["Ga", 0.0, 0.0, 0.3717], ["Ga", 0.1667, 0.3333, 0.3717], ["Ga", 0.3333, 0.6667, 0.3717], ["Ga", 0.3333, 0.1667, 0.3717], ["Ga", 0.5, 0.5, 0.3717], ["Ga", 0.6667, 0.8333, 0.3717], ["Ga", 0.5, 0.0, 0.3717], ["Ga", 0.6667, 0.3333, 0.3717], ["Ga", 0.8333, 0.6667, 0.3717], ["Ga", 0.8333, 0.1667, 0.3717], ["N", 0.1667, 0.6667, 0.3582], ["N", 0.3333, 1.0, 0.3582], ["N", 0.1667, 0.1667, 0.3582], ["N", 0.3333, 0.5, 0.3582], ["N", 0.5, 0.8333, 0.3582], ["N", 0.5, 0.3333, 0.3582], ["N", 0.6667, 0.6667, 0.3582], ["N", 0.8333, 1.0, 0.3582], ["N", 0.6667, 0.1667, 0.3582], ["N", 0.8333, 0.5, 0.3582], ["N", 0.0, 0.8333, 0.3582], ["N", 1.0, 0.3333, 0.3582], ["H", 0.3333, 1.0, 0.3368], ["H", 0.1667, 0.1667, 0.3368], ["H", 0.3333, 0.5, 0.3368], ["H", 0.5, 0.8333, 0.3368], ["H", 0.6667, 0.6667, 0.3368], ["H", 0.6667, 0.1667, 0.3368], ["H", 0.8333, 0.5, 0.3368], ["H", 0.0, 0.8333, 0.3368], ["H", 1.0, 0.3333, 0.3368], ["Ga", 0.0072, 0.4955, 0.9978], ["Ga", 0.1661, 0.8238, 0.0015], ["Ga", 0.9972, 0.9854, 0.9967], ["Ga", 0.176, 0.3344, 0.998], ["Ga", 0.3372, 0.6694, 0.9975], ["Ga", 0.3345, 0.1631, 0.0056], ["Ga", 0.5047, 0.5019, 0.9995], ["Ga", 0.6683, 0.828, 0.0013], ["Ga", 0.5085, 0.9967, 0.9983], ["Ga", 0.6733, 0.3339, 0.9986], ["Ga", 0.8348, 0.6616, 0.0045], ["Ga", 0.8421, 0.1668, 0.0], ["N", 0.1701, 0.6609, 0.0139], ["N", 0.3368, 0.9956, 0.012], ["N", 0.1639, 0.1582, 0.0118], ["N", 0.3402, 0.5029, 0.0124], ["N", 0.5015, 0.8315, 0.0141], ["N", 0.5031, 0.331, 0.0128], ["N", 0.6687, 0.6601, 0.0155], ["N", 0.8392, 0.9968, 0.0126], ["N", 0.6715, 0.168, 0.0126], ["N", 0.8396, 0.4949, 0.0135], ["N", 0.0023, 0.8292, 0.0149], ["N", 0.0098, 0.3328, 0.0135], ["Ga", 0.167, 0.6644, 0.0543], ["Ga", 0.3343, 0.9978, 0.0546], ["Ga", 0.1637, 0.1656, 0.0542], ["Ga", 0.3342, 0.5014, 0.0536], ["Ga", 0.4992, 0.8324, 0.0543], ["Ga", 0.5023, 0.3351, 0.0548], ["Ga", 0.6662, 0.666, 0.0555], ["Ga", 0.8344, 0.9998, 0.0539], ["Ga", 0.6673, 0.1669, 0.0538], ["Ga", 0.835, 0.4984, 0.0545], ["Ga", 0.0004, 0.834, 0.0552], ["Ga", 0.0016, 0.3341, 0.054], ["N", 0.0, 0.5, 0.0681], ["N", 0.1667, 0.8333, 0.0681], ["N", 0.0, 0.0, 0.0681], ["N", 0.1667, 0.3333, 0.0681], ["N", 0.3333, 0.6667, 0.0681], ["N", 0.3333, 0.1667, 0.0681], ["N", 0.5, 0.5, 0.0681], ["N", 0.6667, 0.8333, 0.0681], ["N", 0.5, 0.0, 0.0681], ["N", 0.6667, 0.3333, 0.0681], ["N", 0.8333, 0.6667, 0.0681], ["N", 0.8333, 0.1667, 0.0681], ["Ga", 0.0, 0.5, 0.1093], ["Ga", 0.1667, 0.8333, 0.1093], ["Ga", 0.0, 0.0, 0.1093], ["Ga", 0.1667, 0.3333, 0.1093], ["Ga", 0.3333, 0.6667, 0.1093], ["Ga", 0.3333, 0.1667, 0.1093], ["Ga", 0.5, 0.5, 0.1093], ["Ga", 0.6667, 0.8333, 0.1093], ["Ga", 0.5, 0.0, 0.1093], ["Ga", 0.6667, 0.3333, 0.1093], ["Ga", 0.8333, 0.6667, 0.1093], ["Ga", 0.8333, 0.1667, 0.1093], ["N", 0.1667, 0.6667, 0.1227], ["N", 0.3333, 1.0, 0.1227], ["N", 0.1667, 0.1667, 0.1227], ["N", 0.3333, 0.5, 0.1227], ["N", 0.5, 0.8333, 0.1227], ["N", 0.5, 0.3333, 0.1227], ["N", 0.6667, 0.6667, 0.1227], ["N", 0.8333, 1.0, 0.1227], ["N", 0.6667, 0.1667, 0.1227], ["N", 0.8333, 0.5, 0.1227], ["N", 0.0, 0.8333, 0.1227], ["N", 1.0, 0.3333, 0.1227], ["Ga", 0.1667, 0.6667, 0.1639], ["Ga", 0.3333, 1.0, 0.1639], ["Ga", 0.1667, 0.1667, 0.1639], ["Ga", 0.3333, 0.5, 0.1639], ["Ga", 0.5, 0.8333, 0.1639], ["Ga", 0.5, 0.3333, 0.1639], ["Ga", 0.6667, 0.6667, 0.1639], ["Ga", 0.8333, 1.0, 0.1639], ["Ga", 0.6667, 0.1667, 0.1639], ["Ga", 0.8333, 0.5, 0.1639], ["Ga", 0.0, 0.8333, 0.1639], ["Ga", 1.0, 0.3333, 0.1639], ["N", 0.0, 0.5, 0.1774], ["N", 0.1667, 0.8333, 0.1774], ["N", 0.0, 0.0, 0.1774], ["N", 0.1667, 0.3333, 0.1774], ["N", 0.3333, 0.6667, 0.1774], ["N", 0.3333, 0.1667, 0.1774], ["N", 0.5, 0.5, 0.1774], ["N", 0.6667, 0.8333, 0.1774], ["N", 0.5, 0.0, 0.1774], ["N", 0.6667, 0.3333, 0.1774], ["N", 0.8333, 0.6667, 0.1774], ["N", 0.8333, 0.1667, 0.1774], ["Ga", 0.0, 0.5, 0.2185], ["Ga", 0.1667, 0.8333, 0.2185], ["Ga", 0.0, 0.0, 0.2185], ["Ga", 0.1667, 0.3333, 0.2185], ["Ga", 0.3333, 0.6667, 0.2185], ["Ga", 0.3333, 0.1667, 0.2185], ["Ga", 0.5, 0.5, 0.2185], ["Ga", 0.6667, 0.8333, 0.2185], ["Ga", 0.5, 0.0, 0.2185], ["Ga", 0.6667, 0.3333, 0.2185], ["Ga", 0.8333, 0.6667, 0.2185], ["Ga", 0.8333, 0.1667, 0.2185], ["N", 0.1667, 0.6667, 0.232], ["N", 0.3333, 1.0, 0.232], ["N", 0.1667, 0.1667, 0.232], ["N", 0.3333, 0.5, 0.232], ["N", 0.5, 0.8333, 0.232], ["N", 0.5, 0.3333, 0.232], ["N", 0.6667, 0.6667, 0.232], ["N", 0.8333, 1.0, 0.232], ["N", 0.6667, 0.1667, 0.232], ["N", 0.8333, 0.5, 0.232], ["N", 0.0, 0.8333, 0.232], ["N", 1.0, 0.3333, 0.232], ["H", 0.3333, 1.0, 0.2535], ["H", 0.1667, 0.1667, 0.2535], ["H", 0.3333, 0.5, 0.2535], ["H", 0.5, 0.8333, 0.2535], ["H", 0.6667, 0.6667, 0.2535], ["H", 0.6667, 0.1667, 0.2535], ["H", 0.8333, 0.5, 0.2535], ["H", 0.0, 0.8333, 0.2535], ["H", 1.0, 0.3333, 0.2535], ["O", 0.1713, 0.3488, 0.6279], ["O", 0.7824, 0.5797, 0.7797], ["O", 0.1915, 0.6356, 0.7012], ["O", 0.2111, 0.3411, 0.9607], ["Sc", 0.5356, 0.8161, 0.9404], ["O", 0.9299, 0.1467, 0.6961], ["O", 0.8646, 0.2385, 0.9073], ["O", 0.3212, 0.2872, 0.772], ["O", 0.7415, 0.7275, 0.7449], ["O", 0.3675, 0.3258, 0.8969], ["O", 0.6462, 0.7831, 0.9654], ["Si", 0.3243, 0.2285, 0.8041], ["Si", 0.6373, 0.646, 0.8959], ["O", 0.8188, 0.8646, 0.8368], ["Sc", 0.2485, 0.7454, 0.7401], ["O", 0.36, 0.1181, 0.6825], ["Sc", 0.6957, 0.1374, 0.9366], ["Si", 0.7617, 0.0636, 0.7019], ["O", 0.5714, 0.6562, 0.7874], ["Sc", 0.1551, 0.6316, 0.9339], ["O", 0.6571, 0.7197, 0.6912], ["Sc", 0.5916, 0.6302, 0.6566], ["O", 0.4057, 0.875, 0.8238], ["O", 0.4737, 0.3107, 0.8207], ["Sc", 0.1997, 0.1296, 0.8957], ["O", 0.8174, 0.4302, 0.664], ["O", 0.5749, 0.1367, 0.9027], ["O", 0.6858, 0.1355, 0.717], ["O", 0.1983, 0.4882, 0.9181], ["O", 0.1295, 0.6294, 0.7732], ["O", 0.5894, 0.1226, 0.782], ["O", 0.0146, 0.9952, 0.8752], ["O", 0.0101, 0.0219, 0.6319], ["O", 0.7799, 0.0565, 0.8626], ["O", 0.827, 0.648, 0.964], ["O", 0.1685, 0.4363, 0.8], ["O", 0.1257, 0.8488, 0.6825], ["Sc", 0.349, 0.4487, 0.9268], ["Si", 0.4167, 0.0431, 0.8901], ["O", 0.1184, 0.7755, 0.9645], ["O", 0.0515, 0.5534, 0.8845], ["Si", 0.0715, 0.5082, 0.7973], ["O", 0.6929, 0.9691, 0.8071], ["O", 0.5619, 0.467, 0.7493], ["Sc", 0.5239, 0.3597, 0.8626], ["O", 0.2983, 0.0733, 0.8004], ["O", 0.5641, 0.8116, 0.8498], ["O", 0.1974, 0.8584, 0.6304], ["O", 0.323, 0.1823, 0.6312], ["Si", 0.4151, 0.8094, 0.8538], ["Si", 0.6805, 0.5112, 0.9494], ["O", 0.5355, 0.995, 0.9607], ["O", 0.6959, 0.9726, 0.9207], ["O", 0.1269, 0.3861, 0.723], ["O", 0.9899, 0.9214, 0.9594], ["Si", 0.6611, 0.6071, 0.7686], ["Si", 0.4224, 0.3237, 0.745], ["Sc", 0.515, 0.7973, 0.7944], ["Sc", 0.8738, 0.0478, 0.8995], ["Sc", 0.7787, 0.1991, 0.8013], ["Sc", 0.1801, 0.0129, 0.6522], ["Si", 0.0599, 0.8608, 0.7124], ["O", 0.0327, 0.4045, 0.673], ["O", 0.0583, 0.7575, 0.7362], ["O", 0.3327, 0.6926, 0.9589], ["Sc", 0.0003, 0.1741, 0.6546], ["O", 0.9902, 0.7145, 0.9199], ["O", 0.7797, 0.8001, 0.8909], ["O", 0.0114, 0.5299, 0.6269], ["Sc", 0.7385, 0.2253, 0.8738], ["O", 0.7575, 0.6056, 0.631], ["O", 0.5142, 0.6492, 0.9135], ["O", 0.9503, 0.1995, 0.8149], ["O", 0.5796, 0.022, 0.6245], ["O", 0.6406, 0.3252, 0.6244], ["Sc", 0.537, 0.0402, 0.7457], ["Sc", 0.8858, 0.581, 0.8861], ["Sc", 0.1238, 0.2137, 0.7158], ["O", 0.9129, 0.4059, 0.7858], ["O", 0.4148, 0.1261, 0.8618], ["Si", 0.703, 0.4499, 0.6464], ["O", 0.7098, 0.0096, 0.6696], ["Si", 0.0658, 0.4703, 0.7063], ["O", 0.0666, 0.1673, 0.9168], ["O", 0.2984, 0.6479, 0.8582], ["O", 0.8798, 0.2494, 0.6317], ["O", 0.2098, 0.2422, 0.8234], ["Si", 0.986, 0.7788, 0.9497], ["O", 0.935, 0.7261, 0.8589], ["O", 0.587, 0.4453, 0.6678], ["O", 0.8622, 0.1901, 0.9625], ["O", 0.7353, 0.9373, 0.7233], ["O", 0.4328, 0.8438, 0.6655], ["O", 0.4056, 0.8924, 0.8813], ["Si", 0.1072, 0.3066, 0.8232], ["O", 0.6851, 0.3714, 0.9591], ["Si", 0.7219, 0.9351, 0.839], ["O", 0.0253, 0.4855, 0.9594], ["Si", 0.8968, 0.8441, 0.8636], ["O", 0.7223, 0.397, 0.8742], ["Sc", 0.4677, 0.0927, 0.8187], ["O", 0.3645, 0.4965, 0.6692], ["O", 0.3488, 0.9407, 0.7225], ["Si", 0.758, 0.8062, 0.7164], ["Si", 0.1322, 0.5354, 0.8579], ["O", 0.4396, 0.8311, 0.7593], ["O", 0.6969, 0.5576, 0.9165], ["O", 0.1606, 0.1853, 0.6752], ["O", 0.673, 0.1961, 0.834], ["Sc", 0.0337, 0.3128, 0.9363], ["Sc", 0.3781, 0.3056, 0.6712], ["O", 0.938, 0.47, 0.722], ["Si", 0.3321, 0.074, 0.715], ["O", 0.2902, 0.0225, 0.9099], ["Sc", 0.92, 0.5591, 0.7571], ["O", 0.4522, 0.5075, 0.623], ["O", 0.9192, 0.8649, 0.7059], ["O", 0.0667, 0.5625, 0.829], ["O", 0.1137, 0.3792, 0.8541], ["O", 0.5935, 0.5608, 0.8675], ["O", 0.4464, 0.1878, 0.7376], ["O", 0.2948, 0.6286, 0.6285], ["O", 0.1679, 0.0286, 0.723], ["O", 0.5317, 0.491, 0.9607], ["Sc", 0.2323, 0.7466, 0.6618], ["O", 0.6187, 0.8091, 0.6322], ["Si", 0.929, 0.4004, 0.6481], ["Si", 0.5782, 0.9205, 0.6487], ["Si", 0.3099, 0.4943, 0.6378], ["O", 0.3405, 0.3165, 0.716]]}, "definitions": "The barrier for holes is the channel's valence edge less the insulator's, and that for electrons is the insulator's conduction edge less the channel's. By our own rule, the glass's valence edge passes over one filled level for every 20 anions, which in oxides usually puts it 0.2 to 0.7 eV under the highest, and with nitrogen can put it further. Its conduction edge passes over up to as many empty levels that are spread over fewer than ten atoms.", "run_times": ["r²SCAN and HSE06 on the channel's crystal (4 atoms): 11 s on 16 vCPUs (Intel Xeon).", "melt, quench and vibrations of the glass with PET-MAD, 6 runs (110 atoms): 1,724 to 2,504 s each on 4 vCPUs (AMD EPYC).", "r²SCAN relaxation of the glass in the DFT code, 6 runs (110 atoms): 144 to 370 s each on 16 vCPUs (AMD EPYC, Intel Xeon).", "levels of the glass in the DFT code, once with HSE06 and twice with dielectric-dependent PBE0, 6 runs (110 atoms): 204 to 1,012 s each on 16 vCPUs (AMD EPYC).", "melt and quench of the insulator on the channel with PET-MAD, 10 runs (298 atoms): 1,475 to 3,353 s each on 16 vCPUs (AMD EPYC).", "r²SCAN relaxation of the stack in the DFT code, 10 runs (388 atoms): 315 to 712 s each on 16 vCPUs (AMD EPYC, Intel Xeon)."]}